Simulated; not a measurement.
{"defect": "interstitial H", "place": "0.2 Å into the amorphous HfSiO₄ from interface 2, the lower (001) face of Si under HfSiO₄", "stack": "HfSiO₄ on Si(001)", "series": ["interstitial H in a stack of HfSiO₄ on Si(001), by its depth at interface 2, the lower (001) face of Si under HfSiO₄"], "model": "The clean cell has 234 atoms and is 10.9 × 10.9 Å in the plane. It repeats 17 Å of Si and 16 Å of amorphous HfSiO₄, with no vacuum. The cell is a periodic stack of 17 Å of Si(001), at its own r²SCAN lattice in the plane, and 16 Å of amorphous HfSiO₄, of about 5.5 g/cm³. The channel's two faces have 24 Si–O and 4 Si–H bonds, and 2 Si–Si between their own atoms. The film has just enough oxygen to close every shell. The learned potentials NEP89 and PET-MAD melted the film and cooled it over about 160 ps, with restraints that kept the faces' chosen bonds, the layers and a small dipole, and kept it from crystallising. It was chosen from several such quenches for a clean gap and a weak field in the channel, in r²SCAN. r²SCAN made and undid 24 defects in it, to let it settle, and relaxed its atoms and its period. A real interface has many local structures, and this is only one model.", "method": "Plane-wave PAW DFT in our DFT code, with waves that fade out about a cutoff of 510 eV and end at 561, the one k-point (¼, ¼, ¼) and 0.01 eV of Gaussian smearing. The meta-GGA r²SCAN and the screened hybrid HSE06 each relaxed all the atoms, at a fixed lattice. The learned potential PET-MAD, which knows no charge, relaxed 82 starts near this site and proposed 24 forms. Rough neutral single points, and then the relaxed states' orbitals, suggested which charges could be stable with the Fermi level between about -1.6 and 2.6 eV on HSE06's scale below. No charge past ±4 was tried, nor past ±2 in a cell that differs from the clean one only by an O atom or an added H. r²SCAN relaxed the likeliest forms, and some that were built by rule, with the charge +1, 0 or −1. In each charge that it held, it also relaxed any new form among the lowest two that another learned potential found from those forms and 32 or more distortions. That search had two rounds, whose starts and forms are counted together, repeats included. The second had more and other distortions, and handed up to twice as many forms to r²SCAN. HSE06 relaxed the lowest of them and further starts, with the charge +1, 0 or −1. Each charge's lowest state was then solved again, in every functional, with a free spin and a search for lower electronic states. A charge counts only if it stays at the defect. Its periodic images are removed by this study's own solution of Komsa and Pasquarello's model, with a Gaussian charge and a fitted dipole between layers of calculated permittivity, lined up at the far atoms. As a check, HSE06 relaxed each state again in a cell of twice the area, without that search. A layer's band edges are calculated apart, in the same functional on a k-mesh, and lined up by the potential at its inner atoms. They are the bulk material's, and lack a thin layer's confinement, though a monolayer's are those of the lone sheet. A crystal's have r²SCAN's shift from spin–orbit coupling, which nothing else has, and a glass's lie in the tails of its bands. No energy has vibrations or temperature.", "known_errors": "Against 10 measured levels of dangling bonds at Si and SiC under SiO₂, HSE06 was 0.58 eV off on average (28% of the gap). That failed our check, as it did no better between like cases than predicting no change. On Si its +1/0 levels were on average 0.31 eV too low (28%), and its 0/−1 levels 0.13 eV too high (12%). On SiC those of a C adatom over a second-layer C, which may not be the measured centre, were 2.01 eV too high (62%). Against 46 measured levels of main-group defects in bulk crystals, placed in the middle of such stacks' channels, HSE06 gave a value for 43, and was 0.13 eV off on average (7% of the gap). That missed our marks, but beat predicting no change between like cases. Against 24 measured levels of transition metals placed likewise, HSE06 was 0.18 eV off on average (13% of the gap). That passed our check. Against 9 measured levels in insulators, which are less surely assigned, HSE06 gave a value for 7, and was 0.54 eV off on average (8% of the insulator's calculated gap), mostly too low. That missed our marks, but beat predicting no change between like cases. Against 36 measured valence offsets at insulators, HSE06 was 0.73 eV off on average (36% of their size), mostly too low. That missed our marks, but beat predicting no change between like cases. HSE06's isotropic hyperfine couplings were a median of 22% from 9 measured ones. That missed our marks, but beat predicting no change between like cases. A 4×4 k-mesh moved r²SCAN's formation energies of seven defects by up to 0.03 eV (about 1%) in a stack on Si that is 12 Å wide, and a Si vacancy's by 0.18 eV (about 5%) in one of 11 Å. The search for forms had one round unless the method says two, and it can miss a lower one, above all in a glass. After one round, a harder search put some charge over 0.1 eV lower in r²SCAN in 18 of 70 random defects, by 0.55 eV on average (19% of those formation energies) and up to 1.3. After two, a third round did so in 8 of 50 others, by 0.47 eV on average (23% of those formation energies) and up to 1.0. A state with fewer than two unpaired electrons had our DFT code's light search for lower electronic states, and its standard one lowered none of 180 such states. In 139 defects, VASP's r²SCAN levels on the same structures differed by 0.02 eV on average (0.8% of the first layer's HSE06 gap).", "notes": ["The defect may have further levels in its own layer's wider gap, since a charge whose orbital lies in the bands of Si can't be kept on it here.", "In charge +1 it lies 1.5 Å into the amorphous HfSiO₄ from interface 2, the lower (001) face of Si under HfSiO₄."], "conventions": "Edges, levels and orbitals count from each functional's own valence edge of Si, where that layer comes nearest to the defect. A formation energy has the Fermi level there, and exchanges atoms with H₂ molecules. Atoms keep their numbers in the clean stack. The near atoms' places count from the defect's centre, with z across the layers. Each is at its periodic image nearest that, so a bond may cross the cell's edge. An IAO charge is an atom's charge in our DFT code's intrinsic atomic orbitals. A distortion includes any shift of whole layers against each other, which so small a cell can exaggerate.", "band_edges_eV": {"HSE06": {"Si": {"valence": 0.0, "conduction": 1.13}, "amorphous HfSiO₄": {"valence": -3.33, "conduction": 2.57}}, "HISS": {"Si": {"valence": 0.0, "conduction": 1.41}, "amorphous HfSiO₄": {"valence": -3.78, "conduction": 2.96}}, "TASK": {"Si": {"valence": 0.0, "conduction": 1.0}, "amorphous HfSiO₄": {"valence": -3.08, "conduction": 2.63}}, "r²SCAN": {"Si": {"valence": 0.0, "conduction": 0.76}, "amorphous HfSiO₄": {"valence": -2.79, "conduction": 1.96}}, "G₀W₀ from HSE06, in the bulk crystal, on HSE06's scale, with no like correction to the defect's levels": {"known_error": "G₀W₀'s edges aren't shown to be better than the hybrids'. It has no vertex terms or vibrations, its gap of Si is 1.41 eV, or 26% over the 1.12 measured at room temperature, and a start from r²SCAN made seven crystals' gaps 6 to 15% narrower.", "Si": {"valence": -0.55, "conduction": 0.86}}}, "lowest held charges as the Fermi level rises through the gap of Si": {"HSE06": ["+1", "0", "−1"], "HISS": ["+1", "0", "−1"], "TASK": ["+1", "0", "−1"], "r²SCAN": ["+1", "0", "−1"]}, "charge_transition_levels": [{"charges": "+1/0", "eV": {"HSE06": 0.65, "HISS": 0.72, "TASK": 0.17, "r²SCAN": 0.24}, "against Si": {"in the gap": ["HSE06", "HISS", "TASK", "r²SCAN"]}, "in_HSE06": {"both_charges_can_be_the_lowest": true, "mass_weighted_distortion_angstrom_root_u": 9.1, "that without the shift of the whole Si against the rest": 7.8, "note": "The two charges differ in their bonds, so the distortion and any relaxation energy include that rebonding, which may have a barrier.", "from the edges of Si, eV": {"over_valence": 0.65, "under_conduction": 0.47}, "from the edges of amorphous HfSiO₄, eV": {"over_valence": 3.99, "under_conduction": 1.91}, "at the fixed atoms of charge 0": {"vertical_level_eV": -0.12, "relaxation_energy_eV": 0.77}, "eV in a cell of twice the area": 0.63}}, {"charges": "0/−1", "eV": {"HSE06": 0.71, "HISS": 1.06, "TASK": 0.41, "r²SCAN": 0.48}, "against Si": {"in the gap": ["HSE06", "HISS", "TASK", "r²SCAN"]}, "in_HSE06": {"both_charges_can_be_the_lowest": true, "mass_weighted_distortion_angstrom_root_u": 3.3, "note": "The two charges differ in their bonds, so the distortion and any relaxation energy include that rebonding, which may have a barrier.", "from the edges of Si, eV": {"over_valence": 0.71, "under_conduction": 0.41}, "from the edges of amorphous HfSiO₄, eV": {"over_valence": 4.04, "under_conduction": 1.85}, "at the fixed atoms of charge 0": {"vertical_level_eV": 1.15, "relaxation_energy_eV": 0.44}, "at the fixed atoms of charge −1": {"vertical_level_eV": 0.16, "relaxation_energy_eV": 0.55}, "eV in a cell of twice the area": 0.79}}], "U = E(q+1) + E(q−1) − 2E(q), in eV, by q": {"0": {"HSE06": 0.06, "HISS": 0.34, "TASK": 0.24, "r²SCAN": 0.24}}, "charge_states": [{"charge": "+1", "formation_energy_eV": {"HSE06": -0.02, "HISS": -0.19, "r²SCAN": 0.33}, "in_HSE06": {"net_spin_moment_mu_B": 0, "atoms": [{"atom": "H235", "bonds_angstrom": {"O121": 0.98}, "iao_charge": 0.4}], "new_bonds_angstrom": {"O121–H235": 0.98}, "largest_move_of_a_host_atom_angstrom": {"within 5 Å": 0.38, "beyond": 0.17}, "included_correction_for_periodic_images_eV": 0.06, "near_atoms_angstrom": {"H235": [0.42, 0.13, -1.31], "O121": [1.15, 0.53, -0.79], "Si3": [1.33, -0.32, 0.7], "Si14": [-0.42, -1.4, 1.93], "O173": [-0.6, -1.0, -2.26], "O117": [2.36, -1.48, 0.16], "O124": [-2.2, -2.35, -0.6], "H126": [-1.85, 2.69, -0.63], "Si11": [2.28, 1.21, 2.19], "Si199": [-1.78, -2.17, -2.13], "Si6": [-1.59, -3.06, 0.74], "Si24": [-1.85, -0.05, 3.22], "Si182": [0.3, -1.0, -3.64], "O216": [1.61, 0.01, -3.44], "Hf179": [2.77, 1.48, -2.24], "Si8": [-2.28, 3.1, 0.74], "Si15": [-3.27, 1.32, 1.9]}}, "change of HSE06's formation energy in a cell of twice the area, eV": 0.0, "higher_forms_without_the_electronic_search": {"r²SCAN": [{"eV_higher": 0.32, "net_spin_moment_mu_B": 0, "new_bonds_angstrom": {"Si3–H235": 1.49}, "broken_bonds_angstrom": {"Si3–Si14": 3.29}}, {"eV_higher": 0.44, "net_spin_moment_mu_B": 0, "new_bonds_angstrom": {"Si1–H235": 1.64, "Si16–H235": 1.58}, "broken_bonds_angstrom": {"Si1–Si16": 3.06}}, {"eV_higher": 0.47, "net_spin_moment_mu_B": 0, "new_bonds_angstrom": {"Si3–H235": 1.64, "Si11–H235": 1.56}, "broken_bonds_angstrom": {"Si3–Si11": 3.14}}]}}, {"charge": "0", "formation_energy_eV": {"HSE06": 0.64, "HISS": 0.53, "r²SCAN": 0.56}, "in_HSE06": {"net_spin_moment_mu_B": 1, "atoms": [{"atom": "H235", "bonds_angstrom": {"Si3": 1.479}, "iao_charge": -0.13}, {"atom": "Si14", "bonds_angstrom": {"Si24": 2.307, "Si17": 2.32, "Si6": 2.327}, "bond_angles_degrees": [106.5, 115.6, 116.6], "iao_charge": -0.09, "iao_charge_in_the_clean_stack": -0.16}, {"atom": "Si3", "bonds_angstrom": {"H235": 1.479, "O121": 1.629, "O117": 1.633, "Si11": 2.345}, "bond_angles_degrees": [102.2, 106.8, 108.9, 111.1, 112.4, 114.4], "iao_charge": 1.11, "iao_charge_in_the_clean_stack": 1.07}], "new_bonds_angstrom": {"Si3–H235": 1.48}, "broken_bonds_angstrom": {"Si3–Si14": 3.13}, "largest_move_of_a_host_atom_angstrom": {"within 5 Å": 0.79, "beyond": 0.34}, "hirshfeld_spins": {"Si14": 0.47}, "hyperfine_couplings_MHz": [{"atom": "Si14", "isotope": "Si-29", "isotropic": -231.6, "principal_values": [-364.3, -165.8, -164.8]}, {"atom": "Si29", "isotope": "Si-29", "isotropic": -43.0, "principal_values": [-51.9, -39.5, -37.7]}, {"atom": "H235", "isotope": "H-1", "isotropic": 34.8, "principal_values": [29.4, 32.8, 42.3]}, {"atom": "Si3", "isotope": "Si-29", "isotropic": -36.2, "principal_values": [-40.9, -34.3, -33.6]}], "included_correction_for_periodic_images_eV": 0.0, "near_atoms_angstrom": {"H235": [0.0, 0.0, 0.0], "Si3": [1.44, -0.13, 0.29], "O121": [2.29, 0.34, -1.02], "O117": [1.88, -1.7, 0.44], "O173": [-0.54, -0.96, -2.32], "Si14": [-0.58, -1.56, 2.21], "O124": [-2.13, -2.27, -0.59], "Si11": [2.19, 1.18, 2.09], "H126": [-1.92, 2.65, -0.6], "Si199": [-1.7, -2.12, -2.14], "Si6": [-1.62, -3.05, 0.76], "Si182": [0.36, -0.92, -3.68], "Si24": [-1.95, -0.08, 3.33], "Si8": [-2.34, 3.05, 0.77], "O216": [1.68, 0.09, -3.64], "Si15": [-3.3, 1.26, 1.93], "Hf179": [2.91, 1.52, -2.4], "Si17": [0.84, -2.83, 3.54]}}, "change of HSE06's formation energy in a cell of twice the area, eV": -0.03, "higher_forms_without_the_electronic_search": {"r²SCAN": [{"eV_higher": 0.86, "net_spin_moment_mu_B": 1, "new_bonds_angstrom": {"Si16–H235": 1.52}, "broken_bonds_angstrom": {"Si16–Si22": 3.03}}, {"eV_higher": 1.01, "net_spin_moment_mu_B": 1, "new_bonds_angstrom": {"Si11–H235": 1.6}}, {"eV_higher": 1.23, "net_spin_moment_mu_B": 1, "new_bonds_angstrom": {"Si3–H235": 1.48, "Si6–Si199": 2.37, "Si13–O124": 1.66}, "broken_bonds_angstrom": {"Si3–Si14": 3.09, "Si6–Si13": 3.01, "O124–Si199": 3.24, "O130–Hf208": 2.83}}]}}, {"charge": "−1", "formation_energy_eV": {"HSE06": 1.35, "HISS": 1.59, "r²SCAN": 1.04}, "in_HSE06": {"net_spin_moment_mu_B": 0, "atoms": [{"atom": "H235", "bonds_angstrom": {"Si3": 1.48}, "iao_charge": -0.13}], "new_bonds_angstrom": {"Si3–H235": 1.48}, "largest_move_of_a_host_atom_angstrom": {"within 5 Å": 0.82, "beyond": 0.31}, "included_correction_for_periodic_images_eV": 0.02, "near_atoms_angstrom": {"H235": [0.06, 0.25, -0.26], "Si3": [1.34, -0.21, 0.33], "Si14": [-0.35, -1.37, 2.0], "O121": [2.34, 0.36, -0.94], "O173": [-0.57, -0.99, -2.31], "O117": [1.96, -1.75, 0.2], "O124": [-2.16, -2.3, -0.59], "Si11": [2.17, 1.16, 2.06], "H126": [-1.93, 2.67, -0.59], "Si6": [-1.57, -2.97, 0.8], "Si199": [-1.73, -2.14, -2.13], "Si24": [-1.89, -0.14, 3.27], "Si182": [0.34, -0.95, -3.66], "Si8": [-2.33, 3.06, 0.79], "O216": [1.67, 0.06, -3.6], "Hf179": [2.9, 1.5, -2.32], "Si15": [-3.28, 1.26, 1.95]}}, "change of HSE06's formation energy in a cell of twice the area, eV": 0.06, "higher_forms_without_the_electronic_search": {"r²SCAN": [{"eV_higher": 0.23, "net_spin_moment_mu_B": 0, "new_bonds_angstrom": {"Si3–H235": 1.49, "Si14–O117": 1.66}, "broken_bonds_angstrom": {"Si2–O117": 3.71, "Si3–Si14": 3.05}}, {"eV_higher": 0.28, "net_spin_moment_mu_B": 0, "new_bonds_angstrom": {"Si3–H235": 1.48, "O121–Hf218": 2.1}, "broken_bonds_angstrom": {"Si3–O121": 3.2}}, {"eV_higher": 0.38, "net_spin_moment_mu_B": 0, "new_bonds_angstrom": {"Hf179–H235": 1.86}, "broken_bonds_angstrom": {"O160–Hf179": 2.93}}, {"eV_higher": 0.63, "net_spin_moment_mu_B": 0, "new_bonds_angstrom": {"Si4–H235": 1.5, "O116–Hf179": 2.11}, "broken_bonds_angstrom": {"Si4–O116": 2.79}}, {"eV_higher": 0.75, "net_spin_moment_mu_B": 0, "new_bonds_angstrom": {"Si4–H235": 1.62}}, {"eV_higher": 0.85, "net_spin_moment_mu_B": 0, "new_bonds_angstrom": {"H126–H235": 0.75}, "broken_bonds_angstrom": {"Si8–H126": 2.53}}, {"eV_higher": 0.95, "net_spin_moment_mu_B": 0, "new_bonds_angstrom": {"Si19–H235": 1.65}}, {"eV_higher": 1.12, "net_spin_moment_mu_B": 0, "new_bonds_angstrom": {"Si1–H235": 1.73}}]}}], "agreement_of_the_functionals": {"formation_energies_of_one_sign": "2 of 3"}, "run_times": ["r²SCAN relaxation in our DFT code, 34 runs (234 to 235 atoms): 97 to 1,590 s each on 16 vCPUs (AMD EPYC, AMD EPYC 9755, Intel Xeon).", "search of the defect's forms with the learned potential PET-MAD, 2 runs (235 atoms): 339 to 654 s each on 16 vCPUs (Intel Xeon).", "r²SCAN single point with a search for lower states in our DFT code, 4 runs (234 to 235 atoms): 191 to 419 s each on 16 vCPUs (AMD EPYC, Intel Xeon).", "r²SCAN rough single points on the proposed forms in our DFT code, 3 runs (235 atoms): 188 to 242 s each on 16 vCPUs (AMD EPYC 9755, Intel Xeon).", "relaxations with a learned potential, and not DFT, 6 runs (235 atoms): 7 to 13 s each on one shared H100.", "HSE06 relaxation in our DFT code, 4 runs (234 to 235 atoms): 419 to 1,544 s each on 16 vCPUs (AMD EPYC, Intel Xeon).", "HSE06 single point with a search for lower states in our DFT code (234 atoms): 46 s on one H200.", "HSE06 single point with a search for lower states in our DFT code, 6 runs (235 atoms): 769 to 2,803 s each on 32 vCPUs (AMD EPYC, Intel Xeon).", "HISS single point with a search for lower states in our DFT code, 3 runs (235 atoms): 896 to 2,191 s each on 32 vCPUs (AMD EPYC, Intel Xeon).", "HISS single point with a search for lower states in our DFT code (234 atoms): 94 s on one H100.", "TASK single point with a search for lower states in our DFT code, 4 runs (234 to 235 atoms): 209 to 311 s each on 16 vCPUs (AMD EPYC, Intel Xeon 6975P-C).", "HSE06 relaxation in our DFT code (468 atoms): 43 s on one H200.", "HSE06 relaxation in our DFT code, 3 runs (469 atoms): 44 to 89 s each on one H100."]}